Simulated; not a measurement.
{"material": "amorphous Hf₀.₇Si₀.₃O₁.₇₁N₀.₁₉ on 4H-SiC", "family": "amorphous insulators on GaN and silicon carbide", "design": {"channel": "4H-SiC", "host": "Hf", "guest": "Si", "share": 0.3, "nitrogen": 0.1}, "what": "one periodic stack of amorphous Hf₀.₇Si₀.₃O₁.₇₁N₀.₁₉ and 4H-SiC(0001), with two interfaces", "formula": "Hf24C120H24N8O68Si130", "method": "Quenched from the melt with the learned potential PET-MAD, and partly relaxed in r²SCAN with the channel's inner planes held. The barriers use this stack's line-up, HSE06 edges for the channel, and dielectric-dependent PBE0 edges for the vibrating glass. The channel is two mirrored halves, whose backs are capped with hydrogen and face each other across a gap.", "check_against_measurements": {"summary": "Barriers for holes were compared with 18 photoemission values from three groups, mostly of simple oxides on GaN. A change of insulator within one group's values was 0.63 eV off, against 1.03 eV for predicting no change, but among the metal oxides alone it was hardly better than predicting no change. Barriers for electrons failed the same check (1.6 eV off, no better than no change), and oxynitrides, the interface's own dipole and the other properties are unchecked.", "properties": {"barrier for holes": {"bar": "missed, with an error in a change of 0.63 eV, where 0.5 was allowed and predicting no change gives 1.03", "least_change_taken_as_resolved": "0.65 eV"}}, "failed": {"barrier for electrons": "an error in a change of 1.63 eV, against a bar of 0.50 and 1.60 for predicting no change"}}, "known_limit": "Against 12 measured cases on GaN and SiC, ten of this method's conduction edges were within about 0.8 eV, as often high as low. MgO's was about 3 eV too low, and that of an oxide of Al and Ti 1.5 eV too high. So a change in the barrier for electrons between insulators was no better than predicting none.", "caveats": ["By our own rule, a cell is partly crystallised if its cations' strongest Bragg peak is over half a perfect crystal's. Glassy ones have 0.15 to 0.4 of it, and some lie between.", "The hybrid's gaps of these glasses can miss those of real films by about 2 eV either way. Silica's is 9.9 eV against a measured 8.9 (Afanas'ev and Stesmans, 2000), and MgO's barriers on GaN are 2.3 eV for holes and 0.1 for electrons, against a measured 1.2 and 2.8 (Supardan and colleagues, 2019)."], "against_photoemission": "This very pair wasn't compared. In the check's HfO₂ on 4H-SiC, the insulator's conduction edge over the channel's valence edge is 0.23 eV above one group's measured value, and the barrier for holes is 0.57 eV above one group's measured value. Nitrogen moves the valence edge, and this design may miss by another amount.", "quench_ps": 13.8, "partly_crystallised": false, "strongest_bragg_peak_of_the_cations": 0.281, "barriers_ev": {"electrons": 1.565, "holes": 1.426}, "r2scan_gap_at_one_k_point_ev": 1.867, "largest_force_left_ev_angstrom": 0.046, "structure_from_learned_potential": {"lattice_angstrom": [[9.228, 5.328, 0.0], [-9.228, 5.328, 0.0], [0.0, 0.0, 45.464]], "sites_fractional": [["Si", 0.0005, 0.4985, 0.6034], ["Si", 0.1648, 0.8352, 0.6015], ["Si", 0.0021, 0.0002, 0.602], ["Si", 0.1617, 0.3308, 0.6048], ["Si", 0.3324, 0.6737, 0.6049], ["Si", 0.3385, 0.1734, 0.5999], ["Si", 0.5026, 0.5056, 0.6034], ["Si", 0.663, 0.8366, 0.6014], ["Si", 0.4975, 0.0065, 0.6013], ["Si", 0.6718, 0.3406, 0.6022], ["Si", 0.8332, 0.6747, 0.604], ["Si", 0.8286, 0.1604, 0.6068], ["C", 0.1653, 0.6662, 0.5893], ["C", 0.3313, 0.0032, 0.5874], ["C", 0.168, 0.1704, 0.5887], ["C", 0.3313, 0.5022, 0.5919], ["C", 0.4976, 0.8371, 0.5887], ["C", 0.5051, 0.3409, 0.5882], ["C", 0.6655, 0.6708, 0.5889], ["C", 0.833, 0.0009, 0.5898], ["C", 0.6694, 0.1707, 0.59], ["C", 0.8373, 0.5068, 0.5896], ["C", 0.9989, 0.8344, 0.5883], ["C", 0.9954, 0.329, 0.5907], ["Si", 0.1663, 0.666, 0.5477], ["Si", 0.3328, 0.0003, 0.5466], ["Si", 0.1667, 0.1675, 0.5473], ["Si", 0.3326, 0.5003, 0.5485], ["Si", 0.4991, 0.8335, 0.5473], ["Si", 0.5013, 0.3351, 0.547], ["Si", 0.6665, 0.6673, 0.5474], ["Si", 0.8332, 0.0006, 0.5477], ["Si", 0.6681, 0.1676, 0.5479], ["Si", 0.8345, 0.5016, 0.5478], ["Si", 0.9995, 0.8331, 0.5472], ["Si", 0.9985, 0.3318, 0.5483], ["C", 0.1667, 0.5, 0.5337], ["C", 0.3333, 0.8333, 0.5337], ["C", 0.1667, 1.0, 0.5337], ["C", 0.3333, 0.3333, 0.5337], ["C", 0.5, 0.6667, 0.5337], ["C", 0.5, 0.1667, 0.5337], ["C", 0.6667, 0.5, 0.5337], ["C", 0.8333, 0.8333, 0.5337], ["C", 0.6667, 1.0, 0.5337], ["C", 0.8333, 0.3333, 0.5337], ["C", 0.0, 0.6667, 0.5337], ["C", 0.0, 0.1667, 0.5337], ["Si", 0.1667, 0.5, 0.492], ["Si", 0.3333, 0.8333, 0.492], ["Si", 0.1667, 1.0, 0.492], ["Si", 0.3333, 0.3333, 0.492], ["Si", 0.5, 0.6667, 0.492], ["Si", 0.5, 0.1667, 0.492], ["Si", 0.6667, 0.5, 0.492], ["Si", 0.8333, 0.8333, 0.492], ["Si", 0.6667, 1.0, 0.492], ["Si", 0.8333, 0.3333, 0.492], ["Si", 0.0, 0.6667, 0.492], ["Si", 0.0, 0.1667, 0.492], ["C", 0.1667, 0.6667, 0.4781], ["C", 0.3333, 0.0, 0.4781], ["C", 0.1667, 0.1667, 0.4781], ["C", 0.3333, 0.5, 0.4781], ["C", 0.5, 0.8333, 0.4781], ["C", 0.5, 0.3333, 0.4781], ["C", 0.6667, 0.6667, 0.4781], ["C", 0.8333, 0.0, 0.4781], ["C", 0.6667, 0.1667, 0.4781], ["C", 0.8333, 0.5, 0.4781], ["C", 0.0, 0.8333, 0.4781], ["C", 0.0, 0.3333, 0.4781], ["Si", 0.1667, 0.6667, 0.4366], ["Si", 0.3333, 0.0, 0.4366], ["Si", 0.1667, 0.1667, 0.4366], ["Si", 0.3333, 0.5, 0.4366], ["Si", 0.5, 0.8333, 0.4366], ["Si", 0.5, 0.3333, 0.4366], ["Si", 0.6667, 0.6667, 0.4366], ["Si", 0.8333, 0.0, 0.4366], ["Si", 0.6667, 0.1667, 0.4366], ["Si", 0.8333, 0.5, 0.4366], ["Si", 0.0, 0.8333, 0.4366], ["Si", 0.0, 0.3333, 0.4366], ["C", 1.0, 0.5, 0.4229], ["C", 0.1667, 0.8333, 0.4229], ["C", 0.0, 0.0, 0.4229], ["C", 0.1667, 0.3333, 0.4229], ["C", 0.3333, 0.6667, 0.4229], ["C", 0.3333, 0.1667, 0.4229], ["C", 0.5, 0.5, 0.4229], ["C", 0.6667, 0.8333, 0.4229], ["C", 0.5, 1.0, 0.4229], ["C", 0.6667, 0.3333, 0.4229], ["C", 0.8333, 0.6667, 0.4229], ["C", 0.8333, 0.1667, 0.4229], ["Si", 1.0, 0.5, 0.3812], ["Si", 0.1667, 0.8333, 0.3812], ["Si", 0.0, 0.0, 0.3812], ["Si", 0.1667, 0.3333, 0.3812], ["Si", 0.3333, 0.6667, 0.3812], ["Si", 0.3333, 0.1667, 0.3812], ["Si", 0.5, 0.5, 0.3812], ["Si", 0.6667, 0.8333, 0.3812], ["Si", 0.5, 1.0, 0.3812], ["Si", 0.6667, 0.3333, 0.3812], ["Si", 0.8333, 0.6667, 0.3812], ["Si", 0.8333, 0.1667, 0.3812], ["C", 0.1667, 0.6667, 0.3674], ["C", 0.3333, 0.0, 0.3674], ["C", 0.1667, 0.1667, 0.3674], ["C", 0.3333, 0.5, 0.3674], ["C", 0.5, 0.8333, 0.3674], ["C", 0.5, 0.3333, 0.3674], ["C", 0.6667, 0.6667, 0.3674], ["C", 0.8333, 0.0, 0.3674], ["C", 0.6667, 0.1667, 0.3674], ["C", 0.8333, 0.5, 0.3674], ["C", 0.0, 0.8333, 0.3674], ["C", 0.0, 0.3333, 0.3674], ["H", 0.1667, 0.6667, 0.3438], ["H", 0.3333, 0.0, 0.3438], ["H", 0.1667, 0.1667, 0.3438], ["H", 0.3333, 0.5, 0.3438], ["H", 0.5, 0.8333, 0.3438], ["H", 0.5, 0.3333, 0.3438], ["H", 0.6667, 0.6667, 0.3438], ["H", 0.8333, 0.0, 0.3438], ["H", 0.6667, 0.1667, 0.3438], ["H", 0.8333, 0.5, 0.3438], ["H", 0.0, 0.8333, 0.3438], ["H", 0.0, 0.3333, 0.3438], ["Si", 0.0001, 0.5088, 0.9989], ["Si", 0.171, 0.8374, 0.0019], ["Si", 0.0005, 0.9999, 0.9991], ["Si", 0.1668, 0.3379, 0.9993], ["Si", 0.3291, 0.6647, 0.0007], ["Si", 0.3311, 0.1646, 0.998], ["Si", 0.491, 0.5001, 0.9983], ["Si", 0.6662, 0.8361, 0.0067], ["Si", 0.4987, 0.0045, 0.0015], ["Si", 0.6624, 0.3326, 0.0013], ["Si", 0.8344, 0.6665, 0.9997], ["Si", 0.8316, 0.1761, 0.9974], ["C", 0.1665, 0.6682, 0.0146], ["C", 0.3345, 0.004, 0.0156], ["C", 0.1656, 0.1684, 0.0124], ["C", 0.3315, 0.5011, 0.015], ["C", 0.4982, 0.8346, 0.0132], ["C", 0.4962, 0.3361, 0.0128], ["C", 0.6645, 0.6666, 0.012], ["C", 0.8336, 0.0056, 0.0118], ["C", 0.6671, 0.1685, 0.0148], ["C", 0.8307, 0.4998, 0.0139], ["C", 0.9983, 0.8337, 0.0142], ["C", 0.9994, 0.3382, 0.0122], ["Si", 0.1662, 0.6661, 0.0556], ["Si", 0.3336, 0.0015, 0.056], ["Si", 0.1673, 0.167, 0.0546], ["Si", 0.3325, 0.4992, 0.0557], ["Si", 0.499, 0.8335, 0.056], ["Si", 0.4984, 0.3334, 0.0548], ["Si", 0.6661, 0.6656, 0.0555], ["Si", 0.8341, 0.002, 0.0554], ["Si", 0.6672, 0.1676, 0.0557], ["Si", 0.8334, 0.4999, 0.0554], ["Si", 0.0001, 0.8335, 0.0554], ["Si", 0.9998, 0.3347, 0.0545], ["C", 0.1667, 0.5, 0.0691], ["C", 0.3333, 0.8333, 0.0691], ["C", 0.1667, 1.0, 0.0691], ["C", 0.3333, 0.3333, 0.0691], ["C", 0.5, 0.6667, 0.0691], ["C", 0.5, 0.1667, 0.0691], ["C", 0.6667, 0.5, 0.0691], ["C", 0.8333, 0.8333, 0.0691], ["C", 0.6667, 1.0, 0.0691], ["C", 0.8333, 0.3333, 0.0691], ["C", 0.0, 0.6667, 0.0691], ["C", 0.0, 0.1667, 0.0691], ["Si", 0.1667, 0.5, 0.1108], ["Si", 0.3333, 0.8333, 0.1108], ["Si", 0.1667, 1.0, 0.1108], ["Si", 0.3333, 0.3333, 0.1108], ["Si", 0.5, 0.6667, 0.1108], ["Si", 0.5, 0.1667, 0.1108], ["Si", 0.6667, 0.5, 0.1108], ["Si", 0.8333, 0.8333, 0.1108], ["Si", 0.6667, 1.0, 0.1108], ["Si", 0.8333, 0.3333, 0.1108], ["Si", 0.0, 0.6667, 0.1108], ["Si", 0.0, 0.1667, 0.1108], ["C", 0.1667, 0.6667, 0.1246], ["C", 0.3333, 0.0, 0.1246], ["C", 0.1667, 0.1667, 0.1246], ["C", 0.3333, 0.5, 0.1246], ["C", 0.5, 0.8333, 0.1246], ["C", 0.5, 0.3333, 0.1246], ["C", 0.6667, 0.6667, 0.1246], ["C", 0.8333, 0.0, 0.1246], ["C", 0.6667, 0.1667, 0.1246], ["C", 0.8333, 0.5, 0.1246], ["C", 0.0, 0.8333, 0.1246], ["C", 0.0, 0.3333, 0.1246], ["Si", 0.1667, 0.6667, 0.1662], ["Si", 0.3333, 0.0, 0.1662], ["Si", 0.1667, 0.1667, 0.1662], ["Si", 0.3333, 0.5, 0.1662], ["Si", 0.5, 0.8333, 0.1662], ["Si", 0.5, 0.3333, 0.1662], ["Si", 0.6667, 0.6667, 0.1662], ["Si", 0.8333, 0.0, 0.1662], ["Si", 0.6667, 0.1667, 0.1662], ["Si", 0.8333, 0.5, 0.1662], ["Si", 0.0, 0.8333, 0.1662], ["Si", 0.0, 0.3333, 0.1662], ["C", 1.0, 0.5, 0.1799], ["C", 0.1667, 0.8333, 0.1799], ["C", 0.0, 0.0, 0.1799], ["C", 0.1667, 0.3333, 0.1799], ["C", 0.3333, 0.6667, 0.1799], ["C", 0.3333, 0.1667, 0.1799], ["C", 0.5, 0.5, 0.1799], ["C", 0.6667, 0.8333, 0.1799], ["C", 0.5, 1.0, 0.1799], ["C", 0.6667, 0.3333, 0.1799], ["C", 0.8333, 0.6667, 0.1799], ["C", 0.8333, 0.1667, 0.1799], ["Si", 1.0, 0.5, 0.2215], ["Si", 0.1667, 0.8333, 0.2215], ["Si", 0.0, 0.0, 0.2215], ["Si", 0.1667, 0.3333, 0.2215], ["Si", 0.3333, 0.6667, 0.2215], ["Si", 0.3333, 0.1667, 0.2215], ["Si", 0.5, 0.5, 0.2215], ["Si", 0.6667, 0.8333, 0.2215], ["Si", 0.5, 1.0, 0.2215], ["Si", 0.6667, 0.3333, 0.2215], ["Si", 0.8333, 0.6667, 0.2215], ["Si", 0.8333, 0.1667, 0.2215], ["C", 0.1667, 0.6667, 0.2354], ["C", 0.3333, 0.0, 0.2354], ["C", 0.1667, 0.1667, 0.2354], ["C", 0.3333, 0.5, 0.2354], ["C", 0.5, 0.8333, 0.2354], ["C", 0.5, 0.3333, 0.2354], ["C", 0.6667, 0.6667, 0.2354], ["C", 0.8333, 0.0, 0.2354], ["C", 0.6667, 0.1667, 0.2354], ["C", 0.8333, 0.5, 0.2354], ["C", 0.0, 0.8333, 0.2354], ["C", 0.0, 0.3333, 0.2354], ["H", 0.1667, 0.6667, 0.2589], ["H", 0.3333, 0.0, 0.2589], ["H", 0.1667, 0.1667, 0.2589], ["H", 0.3333, 0.5, 0.2589], ["H", 0.5, 0.8333, 0.2589], ["H", 0.5, 0.3333, 0.2589], ["H", 0.6667, 0.6667, 0.2589], ["H", 0.8333, 0.0, 0.2589], ["H", 0.6667, 0.1667, 0.2589], ["H", 0.8333, 0.5, 0.2589], ["H", 0.0, 0.8333, 0.2589], ["H", 0.0, 0.3333, 0.2589], ["Si", 0.4957, 0.1564, 0.9507], ["O", 0.8775, 0.1982, 0.7177], ["O", 0.6786, 0.3578, 0.6385], ["O", 0.2604, 0.017, 0.6835], ["Si", 0.7631, 0.198, 0.8565], ["O", 0.5207, 0.5161, 0.64], ["O", 0.0469, 0.1512, 0.6915], ["O", 0.328, 0.9636, 0.8744], ["Hf", 0.7802, 0.2789, 0.9263], ["Hf", 0.3356, 0.8664, 0.6624], ["Si", 0.441, 0.9221, 0.8592], ["O", 0.6026, 0.0597, 0.8603], ["O", 0.256, 0.1388, 0.8448], ["Hf", 0.2283, 0.2103, 0.7716], ["Hf", 0.5328, 0.8352, 0.7252], ["O", 0.515, 0.0327, 0.7381], ["N", 0.8182, 0.1342, 0.6459], ["O", 0.1801, 0.0616, 0.9006], ["Si", 0.7087, 0.9754, 0.6642], ["O", 0.942, 0.6888, 0.8136], ["O", 0.3418, 0.3374, 0.6811], ["O", 0.829, 0.193, 0.962], ["O", 0.5671, 0.1732, 0.9188], ["O", 0.1894, 0.8149, 0.7884], ["Hf", 0.7001, 0.2287, 0.7198], ["O", 0.4865, 0.3941, 0.8555], ["O", 0.2982, 0.5936, 0.8202], ["O", 0.8392, 0.237, 0.8883], ["O", 0.1852, 0.3646, 0.9636], ["O", 0.5026, 0.0181, 0.9659], ["O", 0.8461, 0.1643, 0.8296], ["O", 0.8454, 0.7061, 0.7548], ["Hf", 0.7866, 0.2985, 0.7964], ["O", 0.1393, 0.3078, 0.6411], ["O", 0.3022, 0.5258, 0.9143], ["N", 0.7648, 0.8914, 0.6908], ["O", 0.4861, 0.0133, 0.6367], ["N", 0.2238, 0.4095, 0.7597], ["O", 0.2911, 0.2257, 0.7301], ["Hf", 0.6804, 0.5134, 0.7634], ["O", 0.5256, 0.2289, 0.7014], ["Hf", 0.0356, 0.4071, 0.7481], ["Hf", 0.3314, 0.443, 0.7171], ["N", 0.0198, 0.0395, 0.765], ["O", 0.1372, 0.4342, 0.7051], ["O", 0.8322, 0.4795, 0.9195], ["Si", 0.9148, 0.793, 0.8371], ["N", 0.3382, 0.1462, 0.9604], ["O", 0.3088, 0.8058, 0.7078], ["O", 0.3355, 0.7022, 0.6405], ["Si", 0.3208, 0.3121, 0.843], ["O", 0.4992, 0.495, 0.7482], ["O", 0.2339, 0.3747, 0.86], ["Hf", 0.6703, 0.6876, 0.6687], ["O", 0.4842, 0.6485, 0.702], ["O", 0.1735, 0.8388, 0.6369], ["O", 0.1183, 0.6043, 0.8593], ["Hf", 0.02, 0.8426, 0.7754], ["O", 0.0235, 0.7594, 0.9225], ["Hf", 0.4049, 0.5674, 0.7865], ["Si", 0.2079, 0.0119, 0.8694], ["O", 0.64, 0.0729, 0.7927], ["N", 0.7698, 0.3704, 0.7514], ["O", 0.1377, 0.8769, 0.7345], ["O", 0.4314, 0.7794, 0.8736], ["O", 0.3867, 0.8846, 0.8253], ["O", 0.8319, 0.6531, 0.9642], ["Hf", 0.9033, 0.0242, 0.7238], ["O", 0.5704, 0.9623, 0.6841], ["N", 0.4357, 0.7599, 0.7658], ["O", 0.0591, 0.8795, 0.8562], ["O", 0.0193, 0.0026, 0.6374], ["O", 0.6512, 0.8385, 0.6388], ["Hf", 0.1354, 0.6446, 0.8167], ["O", 0.9949, 0.4814, 0.6403], ["O", 0.3348, 0.0873, 0.7714], ["O", 0.7763, 0.6819, 0.8558], ["Hf", 0.2755, 0.5721, 0.872], ["O", 0.3572, 0.1956, 0.6361], ["Si", 0.9286, 0.6145, 0.9408], ["O", 0.6421, 0.3063, 0.9654], ["Hf", 0.1765, 0.1296, 0.6637], ["O", 0.8372, 0.3646, 0.6873], ["O", 0.9114, 0.2204, 0.7736], ["O", 0.0032, 0.9953, 0.9636], ["Hf", 0.6673, 0.4917, 0.8354], ["O", 0.7553, 0.3391, 0.8421], ["Hf", 0.1369, 0.9629, 0.939], ["Si", 0.3219, 0.5109, 0.9484], ["O", 0.6826, 0.5216, 0.6878], ["O", 0.8931, 0.8985, 0.8136], ["Hf", 0.9872, 0.3031, 0.673], ["O", 0.1827, 0.8443, 0.9671], ["O", 0.7253, 0.9368, 0.7509], ["O", 0.4672, 0.5087, 0.9625], ["O", 0.9995, 0.4686, 0.7943], ["Hf", 0.423, 0.9366, 0.783], ["Hf", 0.3446, 0.0691, 0.7252], ["Hf", 0.8216, 0.0299, 0.7922], ["O", 0.9958, 0.5339, 0.9633], ["Hf", 0.8767, 0.5502, 0.6652], ["O", 0.0372, 0.6861, 0.6902], ["Hf", 0.5196, 0.3402, 0.6659], ["Si", 0.1376, 0.736, 0.7191], ["N", 0.8267, 0.685, 0.6416], ["O", 0.6053, 0.5888, 0.8014], ["O", 0.0882, 0.612, 0.7429], ["O", 0.3249, 0.3412, 0.8073], ["O", 0.3308, 0.6529, 0.9652], ["O", 0.6474, 0.3797, 0.7978]]}, "structure_after_r2scan": {"lattice_angstrom": [[9.228, 5.328, 0.0], [-9.228, 5.328, 0.0], [0.0, 0.0, 45.464]], "sites_fractional": [["Si", 0.0014, 0.4947, 0.603], ["Si", 0.1662, 0.8319, 0.6014], ["Si", 0.0035, 0.9968, 0.6018], ["Si", 0.1632, 0.3276, 0.6045], ["Si", 0.3331, 0.6694, 0.6042], ["Si", 0.3391, 0.1691, 0.5999], ["Si", 0.503, 0.5012, 0.6034], ["Si", 0.6642, 0.8324, 0.6013], ["Si", 0.498, 0.0017, 0.6014], ["Si", 0.6722, 0.3359, 0.602], ["Si", 0.835, 0.6701, 0.6041], ["Si", 0.8297, 0.1561, 0.6067], ["C", 0.166, 0.6631, 0.5891], ["C", 0.3325, 0.9999, 0.5874], ["C", 0.1692, 0.1674, 0.5886], ["C", 0.3324, 0.4989, 0.5916], ["C", 0.4991, 0.8337, 0.5886], ["C", 0.5054, 0.337, 0.5883], ["C", 0.6664, 0.667, 0.5891], ["C", 0.834, 0.9971, 0.5896], ["C", 0.6695, 0.1665, 0.59], ["C", 0.8378, 0.5025, 0.5894], ["C", 0.0001, 0.8311, 0.5882], ["C", 0.9966, 0.3259, 0.5905], ["Si", 0.1663, 0.6656, 0.5476], ["Si", 0.3329, 0.9998, 0.5467], ["Si", 0.1669, 0.167, 0.5473], ["Si", 0.3328, 0.4997, 0.5485], ["Si", 0.4994, 0.833, 0.5473], ["Si", 0.5013, 0.3345, 0.5471], ["Si", 0.6667, 0.6666, 0.5475], ["Si", 0.8334, 0.9999, 0.5477], ["Si", 0.668, 0.1668, 0.5479], ["Si", 0.8346, 0.501, 0.5477], ["Si", 0.9996, 0.8324, 0.5472], ["Si", 0.9986, 0.3311, 0.5482], ["C", 0.1667, 0.5, 0.5337], ["C", 0.3333, 0.8333, 0.5337], ["C", 0.1667, 1.0, 0.5337], ["C", 0.3333, 0.3333, 0.5337], ["C", 0.5, 0.6667, 0.5337], ["C", 0.5, 0.1667, 0.5337], ["C", 0.6667, 0.5, 0.5337], ["C", 0.8333, 0.8333, 0.5337], ["C", 0.6667, 1.0, 0.5337], ["C", 0.8333, 0.3333, 0.5337], ["C", 0.0, 0.6667, 0.5337], ["C", 0.0, 0.1667, 0.5337], ["Si", 0.1667, 0.5, 0.492], ["Si", 0.3333, 0.8333, 0.492], ["Si", 0.1667, 1.0, 0.492], ["Si", 0.3333, 0.3333, 0.492], ["Si", 0.5, 0.6667, 0.492], ["Si", 0.5, 0.1667, 0.492], ["Si", 0.6667, 0.5, 0.492], ["Si", 0.8333, 0.8333, 0.492], ["Si", 0.6667, 1.0, 0.492], ["Si", 0.8333, 0.3333, 0.492], ["Si", 0.0, 0.6667, 0.492], ["Si", 0.0, 0.1667, 0.492], ["C", 0.1667, 0.6667, 0.4781], ["C", 0.3333, 0.0, 0.4781], ["C", 0.1667, 0.1667, 0.4781], ["C", 0.3333, 0.5, 0.4781], ["C", 0.5, 0.8333, 0.4781], ["C", 0.5, 0.3333, 0.4781], ["C", 0.6667, 0.6667, 0.4781], ["C", 0.8333, 0.0, 0.4781], ["C", 0.6667, 0.1667, 0.4781], ["C", 0.8333, 0.5, 0.4781], ["C", 0.0, 0.8333, 0.4781], ["C", 0.0, 0.3333, 0.4781], ["Si", 0.1667, 0.6667, 0.4366], ["Si", 0.3333, 0.0, 0.4366], ["Si", 0.1667, 0.1667, 0.4366], ["Si", 0.3333, 0.5, 0.4366], ["Si", 0.5, 0.8333, 0.4366], ["Si", 0.5, 0.3333, 0.4366], ["Si", 0.6667, 0.6667, 0.4366], ["Si", 0.8333, 0.0, 0.4366], ["Si", 0.6667, 0.1667, 0.4366], ["Si", 0.8333, 0.5, 0.4366], ["Si", 0.0, 0.8333, 0.4366], ["Si", 0.0, 0.3333, 0.4366], ["C", 1.0, 0.5, 0.4229], ["C", 0.1667, 0.8333, 0.4229], ["C", 0.0, 0.0, 0.4229], ["C", 0.1667, 0.3333, 0.4229], ["C", 0.3333, 0.6667, 0.4229], ["C", 0.3333, 0.1667, 0.4229], ["C", 0.5, 0.5, 0.4229], ["C", 0.6667, 0.8333, 0.4229], ["C", 0.5, 1.0, 0.4229], ["C", 0.6667, 0.3333, 0.4229], ["C", 0.8333, 0.6667, 0.4229], ["C", 0.8333, 0.1667, 0.4229], ["Si", 1.0, 0.5, 0.3812], ["Si", 0.1667, 0.8333, 0.3812], ["Si", 0.0, 0.0, 0.3812], ["Si", 0.1667, 0.3333, 0.3812], ["Si", 0.3333, 0.6667, 0.3812], ["Si", 0.3333, 0.1667, 0.3812], ["Si", 0.5, 0.5, 0.3812], ["Si", 0.6667, 0.8333, 0.3812], ["Si", 0.5, 1.0, 0.3812], ["Si", 0.6667, 0.3333, 0.3812], ["Si", 0.8333, 0.6667, 0.3812], ["Si", 0.8333, 0.1667, 0.3812], ["C", 0.1667, 0.6667, 0.3674], ["C", 0.3333, 0.0, 0.3674], ["C", 0.1667, 0.1667, 0.3674], ["C", 0.3333, 0.5, 0.3674], ["C", 0.5, 0.8333, 0.3674], ["C", 0.5, 0.3333, 0.3674], ["C", 0.6667, 0.6667, 0.3674], ["C", 0.8333, 0.0, 0.3674], ["C", 0.6667, 0.1667, 0.3674], ["C", 0.8333, 0.5, 0.3674], ["C", 0.0, 0.8333, 0.3674], ["C", 0.0, 0.3333, 0.3674], ["H", 0.1667, 0.6667, 0.3438], ["H", 0.3333, 0.0, 0.3438], ["H", 0.1667, 0.1667, 0.3438], ["H", 0.3333, 0.5, 0.3438], ["H", 0.5, 0.8333, 0.3438], ["H", 0.5, 0.3333, 0.3438], ["H", 0.6667, 0.6667, 0.3438], ["H", 0.8333, 0.0, 0.3438], ["H", 0.6667, 0.1667, 0.3438], ["H", 0.8333, 0.5, 0.3438], ["H", 0.0, 0.8333, 0.3438], ["H", 0.0, 0.3333, 0.3438], ["Si", 0.9994, 0.5064, 0.9989], ["Si", 0.1707, 0.8353, 0.0016], ["Si", 0.0001, 0.9981, 0.9988], ["Si", 0.1663, 0.3358, 0.9994], ["Si", 0.3289, 0.6628, 0.0004], ["Si", 0.3313, 0.1629, 0.9977], ["Si", 0.4915, 0.4982, 0.9985], ["Si", 0.666, 0.8344, 0.0062], ["Si", 0.4985, 0.0029, 0.0012], ["Si", 0.6624, 0.3309, 0.0011], ["Si", 0.8334, 0.6638, 0.9995], ["Si", 0.8314, 0.1738, 0.9975], ["C", 0.1664, 0.6665, 0.0143], ["C", 0.3339, 0.0019, 0.0155], ["C", 0.1653, 0.1667, 0.0123], ["C", 0.3314, 0.4996, 0.015], ["C", 0.4978, 0.833, 0.0131], ["C", 0.4965, 0.3345, 0.0128], ["C", 0.6646, 0.6653, 0.0121], ["C", 0.8335, 0.0037, 0.0118], ["C", 0.6668, 0.1669, 0.0147], ["C", 0.8303, 0.498, 0.014], ["C", 0.998, 0.8318, 0.0138], ["C", 0.9992, 0.3365, 0.0122], ["Si", 0.1662, 0.6657, 0.0554], ["Si", 0.3336, 0.0012, 0.0557], ["Si", 0.1673, 0.1666, 0.0544], ["Si", 0.3323, 0.499, 0.0556], ["Si", 0.4989, 0.8332, 0.0559], ["Si", 0.4982, 0.333, 0.0547], ["Si", 0.6661, 0.6655, 0.0555], ["Si", 0.834, 0.0015, 0.0553], ["Si", 0.6671, 0.1673, 0.0555], ["Si", 0.8333, 0.4994, 0.0552], ["Si", 0.0, 0.833, 0.0551], ["Si", 0.9997, 0.3344, 0.0544], ["C", 0.1667, 0.5, 0.0691], ["C", 0.3333, 0.8333, 0.0691], ["C", 0.1667, 1.0, 0.0691], ["C", 0.3333, 0.3333, 0.0691], ["C", 0.5, 0.6667, 0.0691], ["C", 0.5, 0.1667, 0.0691], ["C", 0.6667, 0.5, 0.0691], ["C", 0.8333, 0.8333, 0.0691], ["C", 0.6667, 1.0, 0.0691], ["C", 0.8333, 0.3333, 0.0691], ["C", 0.0, 0.6667, 0.0691], ["C", 0.0, 0.1667, 0.0691], ["Si", 0.1667, 0.5, 0.1108], ["Si", 0.3333, 0.8333, 0.1108], ["Si", 0.1667, 1.0, 0.1108], ["Si", 0.3333, 0.3333, 0.1108], ["Si", 0.5, 0.6667, 0.1108], ["Si", 0.5, 0.1667, 0.1108], ["Si", 0.6667, 0.5, 0.1108], ["Si", 0.8333, 0.8333, 0.1108], ["Si", 0.6667, 1.0, 0.1108], ["Si", 0.8333, 0.3333, 0.1108], ["Si", 0.0, 0.6667, 0.1108], ["Si", 0.0, 0.1667, 0.1108], ["C", 0.1667, 0.6667, 0.1246], ["C", 0.3333, 0.0, 0.1246], ["C", 0.1667, 0.1667, 0.1246], ["C", 0.3333, 0.5, 0.1246], ["C", 0.5, 0.8333, 0.1246], ["C", 0.5, 0.3333, 0.1246], ["C", 0.6667, 0.6667, 0.1246], ["C", 0.8333, 0.0, 0.1246], ["C", 0.6667, 0.1667, 0.1246], ["C", 0.8333, 0.5, 0.1246], ["C", 0.0, 0.8333, 0.1246], ["C", 0.0, 0.3333, 0.1246], ["Si", 0.1667, 0.6667, 0.1662], ["Si", 0.3333, 0.0, 0.1662], ["Si", 0.1667, 0.1667, 0.1662], ["Si", 0.3333, 0.5, 0.1662], ["Si", 0.5, 0.8333, 0.1662], ["Si", 0.5, 0.3333, 0.1662], ["Si", 0.6667, 0.6667, 0.1662], ["Si", 0.8333, 0.0, 0.1662], ["Si", 0.6667, 0.1667, 0.1662], ["Si", 0.8333, 0.5, 0.1662], ["Si", 0.0, 0.8333, 0.1662], ["Si", 0.0, 0.3333, 0.1662], ["C", 1.0, 0.5, 0.1799], ["C", 0.1667, 0.8333, 0.1799], ["C", 0.0, 0.0, 0.1799], ["C", 0.1667, 0.3333, 0.1799], ["C", 0.3333, 0.6667, 0.1799], ["C", 0.3333, 0.1667, 0.1799], ["C", 0.5, 0.5, 0.1799], ["C", 0.6667, 0.8333, 0.1799], ["C", 0.5, 1.0, 0.1799], ["C", 0.6667, 0.3333, 0.1799], ["C", 0.8333, 0.6667, 0.1799], ["C", 0.8333, 0.1667, 0.1799], ["Si", 1.0, 0.5, 0.2215], ["Si", 0.1667, 0.8333, 0.2215], ["Si", 0.0, 0.0, 0.2215], ["Si", 0.1667, 0.3333, 0.2215], ["Si", 0.3333, 0.6667, 0.2215], ["Si", 0.3333, 0.1667, 0.2215], ["Si", 0.5, 0.5, 0.2215], ["Si", 0.6667, 0.8333, 0.2215], ["Si", 0.5, 1.0, 0.2215], ["Si", 0.6667, 0.3333, 0.2215], ["Si", 0.8333, 0.6667, 0.2215], ["Si", 0.8333, 0.1667, 0.2215], ["C", 0.1667, 0.6667, 0.2354], ["C", 0.3333, 0.0, 0.2354], ["C", 0.1667, 0.1667, 0.2354], ["C", 0.3333, 0.5, 0.2354], ["C", 0.5, 0.8333, 0.2354], ["C", 0.5, 0.3333, 0.2354], ["C", 0.6667, 0.6667, 0.2354], ["C", 0.8333, 0.0, 0.2354], ["C", 0.6667, 0.1667, 0.2354], ["C", 0.8333, 0.5, 0.2354], ["C", 0.0, 0.8333, 0.2354], ["C", 0.0, 0.3333, 0.2354], ["H", 0.1667, 0.6667, 0.2589], ["H", 0.3333, 0.0, 0.2589], ["H", 0.1667, 0.1667, 0.2589], ["H", 0.3333, 0.5, 0.2589], ["H", 0.5, 0.8333, 0.2589], ["H", 0.5, 0.3333, 0.2589], ["H", 0.6667, 0.6667, 0.2589], ["H", 0.8333, 0.0, 0.2589], ["H", 0.6667, 0.1667, 0.2589], ["H", 0.8333, 0.5, 0.2589], ["H", 0.0, 0.8333, 0.2589], ["H", 0.0, 0.3333, 0.2589], ["Si", 0.4961, 0.1551, 0.9503], ["O", 0.8831, 0.1854, 0.7182], ["O", 0.6802, 0.3494, 0.6383], ["O", 0.2618, 0.0015, 0.6842], ["Si", 0.7688, 0.1761, 0.8575], ["O", 0.5209, 0.5073, 0.6399], ["O", 0.0492, 0.1375, 0.691], ["O", 0.3322, 0.938, 0.8737], ["Hf", 0.7801, 0.2714, 0.9264], ["Hf", 0.3356, 0.8546, 0.6623], ["Si", 0.4493, 0.8999, 0.8593], ["O", 0.6098, 0.0378, 0.8626], ["O", 0.2583, 0.1121, 0.8438], ["Hf", 0.229, 0.1898, 0.7718], ["Hf", 0.5383, 0.8192, 0.7246], ["O", 0.5156, 0.0126, 0.7381], ["N", 0.8221, 0.1267, 0.6457], ["O", 0.1878, 0.0438, 0.8996], ["Si", 0.7137, 0.9677, 0.664], ["O", 0.9429, 0.6603, 0.814], ["O", 0.3436, 0.3221, 0.6811], ["O", 0.8291, 0.1882, 0.962], ["O", 0.568, 0.1701, 0.9184], ["O", 0.1947, 0.7906, 0.7897], ["Hf", 0.7024, 0.2093, 0.7189], ["O", 0.4921, 0.3646, 0.8551], ["O", 0.3009, 0.5714, 0.8197], ["O", 0.8439, 0.223, 0.8895], ["O", 0.1849, 0.3608, 0.9637], ["O", 0.5031, 0.0171, 0.9656], ["O", 0.8478, 0.1385, 0.8304], ["O", 0.8545, 0.6813, 0.755], ["Hf", 0.7865, 0.2714, 0.7966], ["O", 0.1424, 0.3033, 0.6407], ["O", 0.3038, 0.5126, 0.9144], ["N", 0.7687, 0.8821, 0.6901], ["O", 0.4859, 0.0028, 0.6369], ["N", 0.2283, 0.3906, 0.7596], ["O", 0.2944, 0.2093, 0.7304], ["Hf", 0.6838, 0.4917, 0.764], ["O", 0.5285, 0.2134, 0.701], ["Hf", 0.0378, 0.3851, 0.7483], ["Hf", 0.3362, 0.4274, 0.7172], ["N", 0.0225, 0.0159, 0.7639], ["O", 0.1426, 0.418, 0.7052], ["O", 0.8327, 0.4723, 0.919], ["Si", 0.9191, 0.7682, 0.8372], ["N", 0.3381, 0.1444, 0.96], ["O", 0.3139, 0.7827, 0.7069], ["O", 0.3354, 0.693, 0.64], ["Si", 0.3264, 0.2865, 0.843], ["O", 0.5046, 0.4758, 0.7481], ["O", 0.2429, 0.3521, 0.8602], ["Hf", 0.6713, 0.6762, 0.6682], ["O", 0.4901, 0.6328, 0.702], ["O", 0.1761, 0.8346, 0.6369], ["O", 0.1193, 0.5759, 0.8593], ["Hf", 0.0263, 0.8207, 0.7757], ["O", 0.0183, 0.7538, 0.9227], ["Hf", 0.4103, 0.547, 0.7863], ["Si", 0.2128, 0.9871, 0.8689], ["O", 0.6468, 0.0498, 0.7917], ["N", 0.7701, 0.345, 0.7515], ["O", 0.1488, 0.8568, 0.7351], ["O", 0.4371, 0.7545, 0.8728], ["O", 0.4062, 0.8698, 0.8249], ["O", 0.8267, 0.6451, 0.964], ["Hf", 0.9083, 0.0106, 0.7235], ["O", 0.5772, 0.9555, 0.6843], ["N", 0.44, 0.7386, 0.7651], ["O", 0.0644, 0.8528, 0.856], ["O", 0.0223, 0.9973, 0.6371], ["O", 0.6533, 0.8305, 0.6387], ["Hf", 0.1339, 0.6154, 0.8166], ["O", 0.9959, 0.476, 0.6397], ["O", 0.3337, 0.0663, 0.7715], ["O", 0.7784, 0.6606, 0.8556], ["Hf", 0.279, 0.5489, 0.8716], ["O", 0.3583, 0.1866, 0.636], ["Si", 0.9242, 0.6075, 0.9408], ["O", 0.6421, 0.3044, 0.9651], ["Hf", 0.1799, 0.1142, 0.6639], ["O", 0.841, 0.3524, 0.6873], ["O", 0.9193, 0.1971, 0.7742], ["O", 0.0027, 0.9919, 0.9632], ["Hf", 0.6742, 0.4675, 0.8358], ["O", 0.7585, 0.3142, 0.8423], ["Hf", 0.1364, 0.9575, 0.939], ["Si", 0.323, 0.5055, 0.9488], ["O", 0.6844, 0.5101, 0.6875], ["O", 0.9041, 0.8754, 0.8128], ["Hf", 0.9948, 0.2949, 0.6725], ["O", 0.1828, 0.8408, 0.9667], ["O", 0.7302, 0.9173, 0.7504], ["O", 0.4682, 0.5048, 0.9627], ["O", 0.0001, 0.4426, 0.7939], ["Hf", 0.4262, 0.9139, 0.7829], ["Hf", 0.3487, 0.0542, 0.7256], ["Hf", 0.8272, 0.0066, 0.7919], ["O", 0.9936, 0.5295, 0.9632], ["Hf", 0.8789, 0.5388, 0.6657], ["O", 0.0445, 0.6725, 0.6902], ["Hf", 0.5228, 0.3283, 0.6661], ["Si", 0.1451, 0.716, 0.719], ["N", 0.8289, 0.6735, 0.6417], ["O", 0.6094, 0.5655, 0.8015], ["O", 0.0917, 0.5904, 0.7427], ["O", 0.33, 0.3197, 0.8075], ["O", 0.3306, 0.6485, 0.9648], ["O", 0.6513, 0.3565, 0.7982]]}, "definitions": "The barrier for holes is the channel's valence edge less the insulator's, and that for electrons is the insulator's conduction edge less the channel's. By our own rule, the glass's valence edge passes over one filled level for every 20 anions, which in oxides usually puts it 0.2 to 0.7 eV under the highest, and with nitrogen can put it further. Its conduction edge passes over up to as many empty levels that are spread over fewer than ten atoms.", "run_times": ["r²SCAN and HSE06 on the channel's crystal (8 atoms): 8 s on 16 vCPUs (Intel Xeon).", "melt, quench and vibrations of the glass with PET-MAD, 6 runs (105 atoms): 1,782 to 2,301 s each on 4 vCPUs (AMD EPYC).", "r²SCAN relaxation of the glass in the DFT code, 6 runs (105 atoms): 285 to 646 s each on 16 vCPUs (Intel Xeon).", "levels of the glass in the DFT code, once with HSE06 and twice with dielectric-dependent PBE0, 6 runs (105 atoms): 601 to 1,326 s each on 16 vCPUs (Intel Xeon).", "melt and quench of the insulator on the channel with PET-MAD, 10 runs (278 atoms): 1,133 to 2,535 s each on 16 vCPUs (AMD EPYC).", "r²SCAN relaxation of the stack in the DFT code, 10 runs (374 atoms): 211 to 961 s each on 16 vCPUs (Intel Xeon)."]}